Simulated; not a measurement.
{"formula": "EuBi2O4I", "space_group": "P4/mmm", "property": "relaxed structure and formation energy", "method": {"name": "r²SCAN", "program": "dft", "known_error": "On oxides and halides in our tests, it missed measured formation enthalpies by 0.07 eV per atom and volumes by 1% on average. Its competing phases and elements may have used any of our builds. Put on one zero, their energies agreed within 0.13 meV per atom in nine of ten, but about one magnetic run in fifty ended in another state."}, "notes": ["A learned potential took the relaxation's first steps, and DFT finished it. No distortion of lower symmetry was looked for, except any that an order of spins or orbitals brings, so the crystal may be unstable against one.", "The values with spin–orbit coupling rest on a further run, with no atom moved and the spins started along c. All the others leave it out. In our tests on four compounds of Pb, formation energies lay 0.12 eV per atom below measured enthalpies on average without the coupling, and 0.03 below with it.", "The hull is built from a list of measured and predicted phases of these elements, in the same method. Most of those were relaxed by a learned potential and then loosely by DFT, which in a few left the potential's cell as it was.", "Without spin–orbit coupling, which lowers free atoms of Tl, Pb, Bi and Po, the cohesive energy is too high.", "Our list of phases has no other structure of this formula, so none was compared.", "r²SCAN puts Eu's filled 4f levels too high, which narrows the gap of a compound of divalent Eu or closes it, and its volume can be 5% too small. It also binds trivalent Eu too weakly, by about 0.6 eV for each Eu atom beyond its usual error, in our test against measurement.", "Its gap is called direct or indirect in the zone of the magnetic cell, which is twice as large as the crystal's primitive cell and folds its bands.", "Beside the open 4f shell of trivalent Ce, Eu or Yb, the gap in r²SCAN usually opens at the 4f levels, and was 4 to 8 times too narrow in our tests on five oxides.", "With spin–orbit coupling a gap in r²SCAN is usually too narrow, so it needn't be nearer the real one than the gap without.", "r²SCAN can choose the wrong magnetic order, or give one to a crystal that really has none."], "caution": "Some of these results are doubtful; see the notes after them.", "structure": {"cell": {"a": 3.944, "c": 9.708}, "sites": [["Eu", "1a", 0, 0, 0], ["Bi", "2h", 0.5, 0.5, 0.2568], ["O", "4i", 0, 0.5, 0.1462], ["I", "1b", 0, 0, 0.5]], "relaxed_in": "r²SCAN", "before_relaxation": {"source": "a measured one from the Crystallography Open Database", "space_group": "P4/mmm", "cell": {"a": 3.932, "c": 9.582}, "sites": [["Eu", "1a", 0, 0, 0], ["Bi", "2h", 0.5, 0.5, 0.2608], ["O", "4i", 0, 0.5, 0.146], ["I", "1b", 0, 0, 0.5]]}}, "values": {"formation_energy_eV_per_atom": -1.881, "energy_above_hull_meV_per_atom": 0, "cohesive_energy_eV_per_atom": 4.3, "band_gap_eV": 0.55, "gap_is_direct": false, "least_direct_gap_eV": 0.56, "density_g_per_cm3": 8.37, "volume_Å3_per_atom": 18.88, "magnetic_order": "antiferromagnetic", "kind_of_order_is_decided_in_this_method": true, "net_moment_μB_per_formula_unit": 0.0, "formation_energy_with_spin_orbit_eV_per_atom": -1.777, "band_gap_with_spin_orbit_eV": 0.38, "dimensions_of_bonding": 3, "is_polar": false, "nearest_neighbours_Å": {"Bi–O": 2.24, "Eu–O": 2.43, "Bi–I": 3.65}, "neighbours": {"Eu": "8 O at 2.43 Å [EuO₈ cube]", "Bi": "4 O at 2.24 Å and 4 I at 3.65 Å", "O": "2 Bi at 2.24 Å and 2 Eu at 2.43 Å", "I": "8 Bi at 3.65 Å"}, "shortest_distances_of_other_pairs_Å": {"Eu–Bi": 3.74, "Eu–Eu": 3.94, "Bi–Bi": 3.94}, "lowest_mixture_of_other_formulas": [{"formula": "Bi4O5I2", "space_group": "P2_1", "share_of_atoms": 0.688, "formation_energy_eV_per_atom": -1.2, "structure_is_from": "the Materials Project"}, {"formula": "Eu2O3", "space_group": "Ia-3", "share_of_atoms": 0.312, "formation_energy_eV_per_atom": -3.137}], "energy_above_that_mixture_meV_per_atom": -76}, "measured": ["Measured at an unlisted temperature: a = 3.932 Å and c = 9.582 Å (Schmidt et al., Zeitschrift für anorganische und allgemeine Chemie 626, 125, 2000; COD 1526541). The relaxed volume is 1.9% larger. In the measured cell, the relaxed fractional coordinates put every atom within 0.04 Å of its measured place.", "Measured: volume 18.52 Å³/atom (diffraction)."], "notes_on_the_results": {"notes": ["Through its 8 O, Eu shares edges with 4 Eu and 8 Bi. Through its 4 O and 4 I, Bi shares faces with 5 Bi, edges with 4 Eu and 4 Bi, and corners with 8 Bi.", "The formation energy is relative to distorted bcc Eu (antiferromagnetic in r²SCAN), rhombohedral Bi, O₂ molecules and solid I₂.", "The relaxed crystal is itself among the listed phases, one from the Materials Project, and the Materials Project or the COD lists a sample in its space group.", "Its Eu has a moment of about 6 μB, which marks it as trivalent, or nearly so. The real trivalent ion has no moment in its ground state, since its orbital moment, which is left out here, cancels its spin. r²SCAN also puts its one empty majority-spin 4f level at or just above the Fermi level, which closes any real gap or makes it far too narrow.", "Spin–orbit coupling changes the gap by at most a third, and on average narrows the direct gaps by under a third of the least one, so the bands are taken not to be inverted by it."]}, "run_times": {"relaxation_and_ground_state": ["r²SCAN single point, 8 runs (spin-polarised): from 6 s (8 atoms, 64 k-points) to 23 s (16 atoms, 64 k-points, light settings) on 4 vCPUs (AMD EPYC), summing to 2.0 min.", "r²SCAN relaxation (8 atoms, 128 k-points, spin-polarised, 6 steps): 18 s on 4 vCPUs (AMD EPYC).", "r²SCAN relaxation, 2 runs (spin-polarised, 2 steps): 8 s (8 atoms, 256 k-points) and 16 s (16 atoms, 128 k-points) on 16 vCPUs (AMD EPYC).", "r²SCAN single point with band energies, 2 runs (16 atoms, 128 k-points, spin-polarised): 12 s (bands at 19 k-points) and 25 s (bands at 102 k-points) on 16 vCPUs (AMD EPYC).", "r²SCAN single point with band energies (16 atoms, 40 k-points, bands at 11 k-points, spin-polarised): 24 s on 4 vCPUs (AMD EPYC).", "r²SCAN+SOC single point with band energies, 2 runs (16 atoms, 40 k-points): 1.7 min (bands at 11 k-points) and 8.3 min (with a search for the band edges over many further k-points) on 16 vCPUs (AMD EPYC).", "Together these used 3.1 vCPU-hours."]}}